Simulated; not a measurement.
{"formula": "RhSbS3", "space_group": "Pnma", "property": "point defect", "of": {"defect": "Co on Rh's site"}, "method": {"name": "r²SCAN supercell at one k-point, searched from several starting structures in PBEsol, corrected for its size, and set against HSE06's band edges", "program": "VASP 6.6.1, with our DFT code for the band edges and the permittivity, and pydefect 0.10.1 for the correction", "known_error": "Twenty-nine levels of Ti to Cu, nearly all in tetrahedral semiconductors, were 0.2 eV from measured ones on average, but both in gaps of over 3.5 eV were 0.8 too high; formation energies were 0.5 eV off for Schottky and Frenkel pairs, nearly all in halides, and a like calculation of neutral oxygen vacancies was 0.8 eV off."}, "notes": ["Charges from +4 to −2 were calculated, in a supercell of 60 atoms whose images lie 9.5 Å apart. There, at one mean-value k-point, away from Γ, VASP relaxed 32 defect structures with PBEsol, and then, with r²SCAN, the best at each charge that the defect held. A relaxation stops, often at its first step in the second functional, once it is predicted to gain under 4 meV more in the first or 8 meV in the second, and that gain is counted. One that runs out of steps may have up to 50 meV left. The size correction (after Kumagai and Oba) uses a static permittivity of 17 to 46 by axis.", "An electron that might trap itself beside it wasn't sought. Only the nearest neighbours are listed, so longer bonds may be left out."], "caution": "Some of these results are doubtful; see the notes after them.", "values": {"host_band_gap_eV": 1.24, "stable_charges": [0, -1], "transition_levels": [{"charges": "0/-1", "above_valence_band_eV": 1.0, "below_conduction_band_eV": 0.25}], "formation_energy_with_fermi_level_at_valence_band_top_eV": {"0": 0.14, "-1": 1.14}, "formation_energy_with_fermi_level_in_mid_gap_eV": 0.14, "growth_for_these_energies": {"favours_the_defect": "most", "chemical_potentials_from_elements_at_0_K_eV": {"Co": -0.96, "Rh": -1.38}, "in_equilibrium_with": ["the phases into which the crystal would decompose, in its place", "solid RhSbS₄ from Alexandria", "solid RhSbS from the Materials Project", "solid Co₃S₄ from the Materials Project", "solid Sb₂S₃ from the Materials Project"]}, "capture_of_a_carrier": {"charge_before": -1, "captures": "hole", "zero_phonon_line_eV": 1.0, "relaxation_energy_eV": 0.26, "mean_phonon_energy_meV": 26, "huang_rhys_factor": 9.9, "classical_barrier_to_nonradiative_capture_eV": 0.53, "emission_peak_if_radiative_eV": 0.74, "emission_width_at_300_K_eV": 0.28}}, "structure": {"cell": {"a": 8.754, "b": 3.666, "c": 12.498}, "sites": [["Rh", "4c", 0.1637, 0.25, 0.048], ["Sb", "4c", 0.0108, 0.25, 0.6697], ["S", "4c", 0.1745, 0.25, 0.4948], ["S", "4c", 0.2989, 0.25, 0.2109], ["S", "4c", 0.4952, 0.25, 0.6014]], "relaxed_in": "r²SCAN", "starting_structure": "a calculated one from the Alexandria database"}, "ground_state": {"method": "r²SCAN", "program": "our DFT code", "energy_above_hull_meV_per_atom": 12, "magnetic_order": "none"}, "notes_on_the_results": {"notes": ["Aligned by the mean electrostatic potential, HSE06's valence-band top lies 0.34 eV below r²SCAN's, and its conduction-band bottom 0.14 eV above r²SCAN's, whose gap is 0.76 eV with the supercell's settings. These values leave out spin–orbit coupling, which hardly changes the ground state's gap. Unless it is said below, a deep level stays put while those edges move, so its depth changes by that edge's shift.", "At a charge of 0, it has 6 S at 2.25 to 2.32 Å, where Rh had 6 S at 2.35 to 2.41 Å. At a charge of −1, with one unpaired electron and 81% of the atoms' spin on one Co, it has 6 S at 2.26 to 2.49 Å, where Rh had 6 S at 2.35 to 2.41 Å.", "These energies put the crystal 12 meV per atom above its competing phases of other formulas, which is within the functional's error, so it is taken as level with them, which narrows the chemical potentials' range or fixes them.", "At a charge of −1 the defect can capture a hole from the valence-band top, which frees 1.00 eV. The atoms then move, by 2.7 amu^½ Å in mass-weighted distance, and give 0.26 eV to phonons, so the emission peaks at 0.74 eV. Of that relaxation, 0.04 eV is the correction for the cell's size, mostly for the ions' polarisation beyond it. The motion and its forces are only those within the cell. By the forces that set off that motion, the phonons' mean energy is 26 meV, and so the Huang–Rhys factor is 9.9. That makes the band 0.19 eV wide at half its height in the cold, and 0.28 eV at 300 K. The two states' parabolas cross 0.53 eV up, which is the classical barrier to capture without light. Any error in HSE06's gap passes into these energies. Stiff modes rule the phonons' mean energy, so the Huang–Rhys factor is a lower bound. This isn't the light of a transition within Co's own d or f shells, which wasn't calculated. In our tests in GaN, this method's emission peaks were 0.15 to 0.9 eV too low.", "Where Co has a partly filled d or f shell, its levels are less sure, since r²SCAN misplaces such a shell. The spin isn't settled, since with three unpaired electrons the charge of −1 lies only about 0.01 eV higher than with one.", "With the Fermi level less than 0.11 eV below the conduction-band bottom its energy is below zero, so it would form until it had pushed the Fermi level back.", "The remaining notes are on the crystal's structure and ground state.", "Without spin–orbit coupling, a narrow gap in r²SCAN of a compound of Sb, Te, Hg or Tl can be too wide as well as too narrow."]}, "run_times": {"this_property": ["Our DFT code, r²SCAN single point (20 atoms, 30 k-points): 11 s on 4 vCPUs (Intel Xeon).", "Our DFT code, HSE06 single point with band energies (20 atoms, 48 k-points, bands at 6 k-points): 90 s on 32 vCPUs (AMD EPYC).", "Our DFT code, HSE06 single point (20 atoms, 48 k-points): 70 s on 32 vCPUs (AMD EPYC).", "Our DFT code, r²SCAN single point with band energies (20 atoms, 48 k-points, bands at 4 k-points): 37 s on 4 vCPUs (Intel Xeon).", "Our DFT code, r²SCAN DFPT Γ-point phonons, permittivity and Born charges with their ground state (20 atoms, 60 k-points, further k-points of its own for the field's response): 1.9 min on 16 vCPUs (AMD EPYC).", "pydefect, finite-size charge corrections, 35 runs: 2 to 4 s each on 4 vCPUs, summing to 85 s.", "Its runs, timed or not, include those on the perfect crystal, and any on an element, but not those behind its hull of competing phases."]}}